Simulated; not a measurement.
{"formula": "CdZnTe2", "space_group": "P-4m2", "property": "point defect", "of": {"defect": "interstitial H"}, "method": {"name": "DD-RSH-CAM supercell at one k-point, with the atoms held where r²SCAN+rVV10 left them after a search in PBEsol, and corrected for its size", "program": "VASP 6.6.1, with our DFT code for the band gap and the permittivities, and pydefect 0.10.1 for the correction", "known_error": "Hydrogen's levels were 0.13 eV from measured ones on average in eight semiconductors."}, "notes": ["Charges from +1 to −1 were calculated, in a supercell of 48 atoms whose images lie 11.8 Å apart. There, at one mean-value k-point, away from Γ, VASP relaxed ten defect structures with PBEsol, and then, with r²SCAN+rVV10, the best at each charge that the defect held. A relaxation stops, often at its first step in the second functional, once it is predicted to gain under 4 meV more in the first or 8 meV in the second, and that gain is counted. One that runs out of steps may have up to 50 meV left. The size correction (after Kumagai and Oba) uses a static permittivity of 10.4 to 10.6 by axis.", "VASP then ran DD-RSH-CAM on four of the defect's structures and on the perfect cell, with the atoms held. Those are the states that were stable in r²SCAN or might become so, and the hybrid hasn't tested any other charge. The valence-band top is the perfect cell's highest level, moved by r²SCAN's step from its k-point to the true top, and the gap of 2.2 eV is DD-RSH-CAM's by our DFT code. These values leave out spin–orbit coupling, which narrows the ground state's gap by 0.27 eV. DD-RSH-CAM's share of exact exchange falls from 100% at short range to 13% at long range, which is the inverse of the crystal's electronic permittivity, and is half way between at 0.4 Å.", "Only its likeliest places were calculated, so a lower one may have been missed. Only the nearest neighbours are listed, so longer bonds may be left out.", "The remaining notes are on the crystal's structure and ground state.", "The gap in r²SCAN+rVV10 is typically 20 to 30% too narrow, by our tests.", "With spin–orbit coupling a gap in r²SCAN+rVV10 is usually too narrow, so it needn't be nearer the real one than the gap without."], "structure": {"cell": {"a": 4.436, "c": 6.346}, "sites": [["Cd", "1a", 0, 0, 0], ["Zn", "1c", 0.5, 0.5, 0.5], ["Te", "2g", 0, 0.5, 0.2705]], "relaxed_in": "r²SCAN+rVV10", "starting_structure": "an ordered model of a disordered alloy, made by putting other elements into a structure from the Materials Project or the Crystallography Open Database and relaxing it with the learned potential PET-OMat"}, "values": {"host_band_gap_eV": 2.25, "stable_charges": [1, -1], "transition_levels": [{"charges": "+1/-1", "above_valence_band_eV": 1.26, "below_conduction_band_eV": 0.99}]}, "ground_state": {"method": "r²SCAN+rVV10", "program": "our DFT code", "energy_above_hull_meV_per_atom": 12, "magnetic_order": "none"}, "notes_on_the_results": {"notes": ["As the Fermi level rises through the gap, the defect's charge goes from +1 to −1. (+1/−1) lies 1.26 eV above the valence-band top and 0.99 eV below the conduction-band bottom. It takes more than one electron at once (negative U), and there the charge 0 lies 0.48 eV higher.", "Counting from the valence-band top, the study from r²SCAN+rVV10's energies, in HSE06's gap of 1.8 eV, has (+1/−1) at 0.96 eV. That puts (+1/−1) 0.86 eV below HSE06's conduction-band bottom.", "At a charge of +1, it has 1 Te at 1.70 Å and 1 Zn at 2.06 Å. At a charge of −1, it has 1 Zn at 1.62 Å, and one Zn atom has moved 1.3 Å towards it.", "The remaining notes are on the crystal's structure and ground state.", "Another structure of this formula, one from the Materials Project in space group I-42d, lies 8 meV per atom below the crystal."]}, "run_times": {"this_property": ["Our DFT code, r²SCAN DFPT permittivity and Born charges with their ground state (4 atoms, 245 k-points, 700-point k-mesh for the density and further k-points of its own for the field's response): 1.7 min on 4 vCPUs (Intel Xeon Platinum 8375C).", "Our DFT code, RPA@r²SCAN dielectric matrix at one q-point with its ground state (4 atoms, 4 k-points, 1,121 empty bands, 150 eV screening cutoff): 6 s on 16 vCPUs (AMD EPYC).", "Our DFT code, DD-RSH-CAM single point (4 atoms, 108 k-points): 13 s on 16 vCPUs (AMD EPYC).", "Our DFT code, DD-RSH-CAM's screened stand-in single point with band energies (4 atoms, 108 k-points, bands at 2 k-points): 21 s on 16 vCPUs (AMD EPYC).", "Our DFT code, r²SCAN single point, 2 runs (4 atoms): 5 s (72 k-points) and 7 s (294 k-points) on 4 vCPUs (AMD EPYC).", "Our DFT code, r²SCAN single point with band energies, 3 runs (4 atoms): from 4 s (72 k-points, bands at 13 k-points) to 10 s (72 k-points, bands at 66 k-points) on 4 vCPUs (AMD EPYC), summing to 18 s.", "Our DFT code, HSE06 single point with band energies (4 atoms, 108 k-points, bands at 2 k-points): 22 s on 16 vCPUs (Intel Xeon).", "Our DFT code, r²SCAN DFPT Γ-point phonons, permittivity and Born charges with their ground state (4 atoms, 245 k-points, 700-point k-mesh for the density and further k-points of its own for the field's response): 1.8 min on 4 vCPUs (Intel Xeon Platinum 8375C).", "pydefect, finite-size charge corrections, 18 runs: 2 to 3 s each on 4 vCPUs, summing to 42 s.", "Its runs, timed or not, include those on the perfect crystal, and the semilocal search for the defect's structures."]}}